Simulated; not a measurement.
{"material": "amorphous Si₆₆Al₂₆La₈ oxynitride with 56% N", "family": "silicate glasses and oxynitrides", "design": {"base": "Si", "second": "La", "second_percent": 8, "third": "Al", "third_percent": 26, "fourth": null, "fourth_percent": 0, "nitrogen": 56}, "nominal_atomic_percent": {"Al": 10.7, "La": 3.29, "N": 32.95, "O": 25.89, "Si": 27.16}, "method": "One cell of this glass, which learned potentials quenched from the melt and DFT then relaxed. One cell's values scatter about the glass's. Springs kept the hot anions from pairing. So fast a quench leaves more disorder than a real glass has, and the composition may really crystallise or unmix. VASP then calculated the cells in r²SCAN+rVV10 at one k-point, without spin. A cell counts as relaxed if no force is over 0.15 eV/Å. A learned potential proposes how the ions follow a strain or a field, and directions in which it slides are pinned. That can leave one cell's modulus a fifth too high. The moduli are Voigt's averages, an upper bound. Neighbours are counted within 1.32 times the cation's usual distance to its three nearest anions, and their means are over the cations. The mean bond length averages each kind of bond's median. The formation energy is from the elements' crystals and molecules, whose runs had their own cutoff and k-meshes, with no correction. The electrons' responses are plain r²SCAN's. The spectrum is of independent electrons on a finer mesh, with the empty bands raised by HSE06's shift. Tauc's line is fitted where α is 30,000 to 200,000 per cm, and no gap is given where it ends well below the cells' lowest transitions. The index is at 633 nm, from ε∞ in a finite field, with that spectrum's dispersion.", "check_against_measurements": {"summary": "Against measurements on dense films and bulk glasses of oxides and oxynitrides, this method's mean error, and its root-mean-square error in a change, were: density 1% low and 5% (45 cases); Young's modulus 18% low and 21% (29 cases); index 1% high and 3% (34 cases); dielectric constant κ 3% low and 37% (76 cases); Tauc gap 13% low and 23% (31 cases, and 1 with no value). Over amorphous materials of all sorts, they were 1% high and 2% for 50 bond lengths, and 1% high and 13% for 53 coordination numbers. No formation energy or thermal conductivity was compared.", "properties": {"density": {"bar": "met", "least_change_taken_as_resolved": "12%"}, "Young's modulus": {"bar": "missed, with an error in a change of 21% (23% among films), against a bar of 11% and 64% for predicting no change", "least_change_taken_as_resolved": "26%"}, "refractive index": {"bar": "missed, with an error in a change of 4.1% among films, against a bar of 3.5% and 19% for predicting no change", "least_change_taken_as_resolved": "7%"}, "dielectric constant κ": {"bar": "missed, with an error in a change of 37% (45% among films), against a bar of 15% and 90% for predicting no change", "least_change_taken_as_resolved": "45%"}, "Tauc gap": {"bar": "missed, with an error in a change of 23%, against a bar of 9% and 39% for predicting no change", "least_change_taken_as_resolved": "26%"}, "mean bond length": {"bar": "missed, with an error in a change of 2.7% among films, against a bar of 2% and 22% for predicting no change", "least_change_taken_as_resolved": "4%"}, "mean coordination number": {"bar": "missed, with an error in a change of 13% (15% among films), against a bar of 10% and 69% for predicting no change", "least_change_taken_as_resolved": "17%"}}}, "atoms_in_the_cell": {"Al": 11, "La": 3, "N": 34, "O": 26, "Si": 28}, "density_g_per_cm3": 3.225, "youngs_modulus_gpa": 157.445, "mean_coordination": 4.286, "mean_bond_length_angstrom": 1.862, "formation_energy_ev_per_atom": -1.984, "bulk_modulus_gpa": 120.162, "shear_modulus_gpa": 61.424, "failures": [], "structure_from_the_learned_potential": {"cubic_cell_side_angstrom": 10.739, "positions_angstrom": {"Al": [[4.552, 3.89, 7.076], [3.633, 2.657, 9.848], [8.568, 1.08, 9.409], [2.217, 10.546, 4.523], [9.955, 6.513, 3.765], [4.421, 7.419, 1.863], [0.411, 4.381, 2.866], [4.479, 1.157, 5.203], [4.21, 4.89, 4.149], [7.872, 3.459, 0.272], [8.015, 1.364, 3.905]], "La": [[8.311, 8.446, 8.412], [2.839, 1.996, 2.024], [4.559, 8.158, 6.289]], "N": [[8.555, 9.679, 5.819], [10.024, 0.686, 6.597], [7.358, 7.192, 6.121], [3.217, 4.041, 8.461], [9.687, 0.546, 3.786], [3.717, 6.002, 2.835], [7.499, 2.758, 2.847], [5.884, 10.268, 10.488], [4.974, 9.178, 2.291], [1.052, 9.423, 10.225], [1.224, 2.68, 6.982], [6.242, 4.756, 7.12], [10.524, 6.767, 5.525], [8.796, 7.486, 0.672], [5.191, 1.906, 1.329], [5.879, 0.844, 3.844], [5.311, 2.035, 9.342], [2.162, 6.661, 9.667], [3.351, 9.252, 9.62], [0.898, 5.288, 7.6], [2.7, 1.229, 10.45], [10.693, 1.027, 0.831], [7.328, 6.193, 9.468], [5.739, 8.243, 8.559], [0.8, 9.52, 5.223], [8.694, 7.853, 3.56], [7.412, 0.673, 7.996], [2.652, 7.816, 1.411], [7.372, 4.944, 1.367], [3.99, 10.027, 4.88], [2.738, 1.56, 4.88], [0.694, 6.153, 2.755], [10.212, 9.486, 1.74], [5.954, 7.477, 0.592]], "O": [[1.563, 0.286, 8.14], [9.557, 3.499, 0.404], [1.166, 3.651, 4.273], [5.004, 6.041, 5.282], [3.363, 4.057, 5.665], [7.754, 1.692, 5.576], [1.534, 0.157, 2.901], [1.008, 3.42, 9.698], [4.803, 3.313, 3.553], [2.002, 7.687, 6.966], [5.075, 2.082, 6.681], [7.552, 9.614, 1.804], [0.974, 3.318, 1.583], [7.689, 3.601, 9.244], [7.078, 5.051, 4.299], [8.867, 5.164, 7.373], [6.299, 8.958, 4.588], [3.37, 4.091, 0.231], [7.568, 1.64, 0.059], [9.16, 10.175, 9.868], [2.276, 7.578, 4.364], [9.399, 4.759, 3.346], [4.67, 5.892, 9.591], [10.427, 7.294, 8.127], [4.874, 10.561, 7.858], [10.133, 1.73, 8.93]], "Si": [[0.387, 1.318, 7.674], [10.436, 10.133, 0.179], [8.83, 8.539, 1.973], [10.69, 0.227, 2.435], [4.938, 9.589, 9.211], [0.177, 2.702, 0.243], [5.847, 2.278, 2.81], [2.205, 6.838, 2.782], [2.265, 8.223, 10.592], [7.595, 6.398, 0.512], [6.586, 5.744, 5.717], [8.315, 0.58, 6.566], [1.311, 6.822, 8.225], [5.28, 9.942, 3.738], [10.192, 5.982, 6.991], [5.762, 1.223, 7.955], [6.156, 9.209, 1.091], [1.126, 7.872, 5.493], [7.817, 4.429, 2.966], [5.929, 1.255, 0.002], [10.087, 10.367, 5.237], [3.238, 5.226, 9.82], [1.489, 3.831, 8.188], [2.021, 2.961, 5.44], [7.505, 4.863, 8.303], [7.804, 8.353, 4.953], [2.208, 10.602, 9.609], [5.808, 6.982, 9.644]]}}, "structure_relaxed_by_dft": {"cubic_cell_side_angstrom": 10.72, "positions_angstrom": {"Al": [[4.552, 3.878, 7.062], [3.618, 2.651, 9.841], [8.56, 1.079, 9.414], [2.21, 10.532, 4.508], [9.937, 6.499, 3.762], [4.42, 7.399, 1.852], [0.404, 4.381, 2.838], [4.478, 1.153, 5.18], [4.2, 4.881, 4.148], [7.853, 3.453, 0.274], [7.992, 1.367, 3.912]], "La": [[8.286, 8.434, 8.397], [2.824, 2.028, 2.047], [4.535, 8.154, 6.245]], "N": [[8.528, 9.659, 5.805], [10.007, 0.659, 6.614], [7.343, 7.179, 6.12], [3.216, 4.031, 8.449], [9.664, 0.551, 3.792], [3.718, 5.982, 2.819], [7.487, 2.758, 2.848], [5.89, 10.236, 10.45], [4.971, 9.155, 2.268], [1.04, 9.405, 10.198], [1.203, 2.69, 6.957], [6.24, 4.736, 7.105], [10.51, 6.761, 5.517], [8.794, 7.463, 0.667], [5.172, 1.895, 1.331], [5.888, 0.839, 3.835], [5.281, 2.019, 9.329], [2.171, 6.653, 9.662], [3.346, 9.257, 9.619], [0.915, 5.296, 7.578], [2.647, 1.251, 10.446], [10.643, 1.02, 0.835], [7.327, 6.183, 9.433], [5.703, 8.206, 8.522], [0.798, 9.498, 5.199], [8.665, 7.823, 3.556], [7.4, 0.676, 7.998], [2.652, 7.818, 1.42], [7.354, 4.933, 1.356], [3.98, 10.016, 4.843], [2.733, 1.553, 4.878], [0.692, 6.154, 2.748], [10.199, 9.459, 1.752], [5.955, 7.457, 0.573]], "O": [[1.584, 0.294, 8.111], [9.537, 3.483, 0.4], [1.178, 3.642, 4.233], [4.975, 6.026, 5.296], [3.35, 4.053, 5.657], [7.744, 1.704, 5.583], [1.524, 0.176, 2.896], [0.994, 3.45, 9.672], [4.792, 3.301, 3.559], [2.006, 7.699, 6.966], [5.069, 2.082, 6.659], [7.547, 9.59, 1.8], [0.962, 3.313, 1.566], [7.674, 3.584, 9.228], [7.047, 5.066, 4.275], [8.867, 5.135, 7.356], [6.279, 8.938, 4.579], [3.366, 4.076, 0.252], [7.547, 1.636, 0.073], [9.13, 10.147, 9.856], [2.298, 7.54, 4.378], [9.382, 4.752, 3.34], [4.681, 5.838, 9.58], [10.404, 7.288, 8.121], [4.872, 10.534, 7.821], [10.135, 1.719, 8.944]], "Si": [[0.394, 1.325, 7.664], [10.405, 10.105, 0.189], [8.821, 8.511, 1.972], [10.657, 0.231, 2.435], [4.928, 9.56, 9.178], [0.175, 2.68, 0.218], [5.841, 2.273, 2.804], [2.209, 6.825, 2.78], [2.268, 8.224, 10.579], [7.588, 6.382, 0.499], [6.568, 5.734, 5.713], [8.297, 0.583, 6.568], [1.317, 6.824, 8.223], [5.275, 9.923, 3.713], [10.183, 5.967, 6.974], [5.749, 1.224, 7.938], [6.156, 9.187, 1.077], [1.131, 7.859, 5.486], [7.799, 4.426, 2.954], [5.912, 1.243, 0.006], [10.066, 10.344, 5.234], [3.23, 5.211, 9.818], [1.49, 3.835, 8.165], [2.018, 2.959, 5.424], [7.5, 4.846, 8.28], [7.782, 8.332, 4.946], [2.197, 10.597, 9.596], [5.798, 6.95, 9.608]]}}, "run_times": ["melt and quench on the learned potential PET-MAD-S 1.6 (with VASP's single points, to correct its pressure), 6 runs (95 to 102 atoms): 6,116 to 9,518 s each on 4 vCPUs (AMD EPYC).", "r²SCAN+rVV10 relaxation in VASP, 6 runs (95 to 102 atoms): 260 to 671 s each on 16 vCPUs (AMD EPYC, Intel Xeon).", "r²SCAN response to a field in VASP, 4 runs (95 to 102 atoms): 746 to 1,733 s each on 16 vCPUs (AMD EPYC, Intel Xeon).", "r²SCAN+rVV10 force constants in VASP, 4 runs (95 to 102 atoms): 456 to 611 s each on 16 vCPUs (AMD EPYC, Intel Xeon).", "r²SCAN+rVV10 elastic constants in VASP, 6 runs (95 to 102 atoms): 658 to 1,317 s each on 16 vCPUs (AMD EPYC).", "HSE06 levels in VASP, 4 runs (95 to 102 atoms): 156 to 240 s each on 16 vCPUs (AMD EPYC).", "r²SCAN optical spectrum in VASP, 4 runs (95 to 102 atoms): 474 to 684 s each on 16 vCPUs (AMD EPYC)."]}